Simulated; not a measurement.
{"formula": "BaAs2O6", "space_group": "C2/c", "property": "point defect", "of": {"defect": "La on Ba's site"}, "method": {"name": "HSE06 supercell at one k-point, with the atoms held where r²SCAN left them after a search in PBEsol, and corrected for its size", "program": "VASP 6.6.1, with our DFT code for the band gap and the permittivities, and pydefect 0.10.1 for the correction", "known_error": "Twenty donors' levels were 0.13 eV from measured ones on average, but the eight deeper than 0.1 eV were 0.3 off and the worst 1.2."}, "notes": ["Charges from +1 to −1 were calculated, in a supercell of 72 atoms whose images lie 9.8 Å apart. There, at one mean-value k-point, away from Γ, VASP relaxed eleven defect structures with PBEsol, and then, with r²SCAN, the best at each charge that the defect held. A relaxation stops, often at its first step in the second functional, once it is predicted to gain under 4 meV more in the first or 8 meV in the second, and that gain is counted. One that runs out of steps may have up to 50 meV left. The size correction (after Kumagai and Oba) uses a static permittivity of 9.1 to 10.0 by axis.", "Where La has a partly filled d or f shell, its levels are less sure, since its structures and spins come from semilocal functionals, and a hybrid too can misplace such a shell.", "This La has its usual valence at a charge of +1, so at −1 the last electrons may be trapped on the host's atoms beside it. Only the nearest neighbours are listed, so longer bonds may be left out.", "The remaining notes are on the crystal's structure and ground state.", "A real form can lie above another if it is made at high pressure or temperature. DFT can also misrank two forms, as r²SCAN puts rutile above anatase, and hcp Co above bcc.", "The gap in r²SCAN is typically 20 to 30% too narrow, by our tests."], "caution": "Some of these results are doubtful; see the notes after them.", "values": {"host_band_gap_eV": 5.0, "stable_charges": [1, -1], "transition_levels": [{"charges": "+1/-1", "above_valence_band_eV": 3.78, "below_conduction_band_eV": 1.22}]}, "structure": {"cell": {"a": 7.358, "b": 17.848, "c": 4.991, "beta": 128.47}, "sites": [["Ba", "4e", 0, 0.1442, 0.25], ["As", "4e", 0, 0.5344, 0.25], ["As", "4e", 0, 0.6878, 0.25], ["O", "8f", 0.1443, 0.2678, 0.6459], ["O", "8f", 0.1776, 0.4695, 0.6059], ["O", "8f", 0.1834, 0.3844, 0.0374]], "relaxed_in": "r²SCAN", "starting_structure": "a calculated one from the Materials Project"}, "ground_state": {"method": "r²SCAN", "program": "our DFT code", "energy_above_hull_meV_per_atom": 10, "magnetic_order": "none"}, "notes_on_the_results": {"notes": ["VASP then ran HSE06 on three of the defect's structures and on the perfect cell, with the atoms held. Those are the states that were stable in r²SCAN or might become so, with any other spin that lay lowest in PBEsol but that neither of the two could hold, and the hybrid hasn't tested any other charge. The valence-band top is the perfect cell's highest level, moved by r²SCAN's step from its k-point to the true top, and the gap of 5.0 eV is HSE06's by our DFT code.", "As the Fermi level rises through the gap, the defect's charge goes from +1 to −1. (+1/−1) lies 3.78 eV above the valence-band top and 1.22 eV below the conduction-band bottom. It takes more than one electron at once (negative U), and there the charge 0 lies 0.53 eV higher.", "Counting from the valence-band top, the study from r²SCAN's energies, in the same gap, has (+1/0) at 3.64 eV; (0/−1) at 3.80 eV. That study's energy at a charge of 0 isn't plain r²SCAN's, whose self-interaction tends to spread a carrier. The trapped electron's energy is taken from its orbital, as calculated in the same structure without that carrier. Not all of that study's levels are settled.", "At a charge of +1, it has 8 O at 2.43 to 2.93 Å, where Ba had 8 O at 2.70 to 2.85 Å. At a charge of −1, it has 8 O at 2.40 to 2.93 Å, where Ba had 8 O at 2.70 to 2.85 Å.", "With self-interaction taken out, the study in r²SCAN traps an electron 1.36 eV from the conduction-band bottom, at a charge of 0. Methods can differ by half an eV or more on such a carrier, even on one structure.", "HSE06 often makes so wide a gap too narrow, by a few tenths of an eV or, in the widest, by over 2 eV, so levels may lie further from one edge or both than is given, and one just inside the true gap may be missed.", "The remaining notes are on the crystal's structure and ground state.", "The crystal lies 10 meV per atom above another structure of this formula, one built by analogy with a form of SrAs₂O₆, in space group P6_3/mcm."]}, "run_times": {"this_property": ["Our DFT code, r²SCAN single point (18 atoms, 36 k-points): 9 s on 4 vCPUs (AMD EPYC).", "Our DFT code, HSE06 single point (18 atoms, 24 k-points): 38 s on 16 vCPUs (AMD EPYC).", "Our DFT code, r²SCAN single point with band energies (18 atoms, 72 k-points, bands at 4 k-points): 16 s on 4 vCPUs (AMD EPYC).", "Our DFT code, r²SCAN DFPT Γ-point phonons, permittivity and Born charges with their ground state (18 atoms, 36 k-points, further k-points of its own for the field's response): 40 s on 16 vCPUs (AMD EPYC).", "pydefect, finite-size charge corrections, 20 runs: 2 to 6 s each on 4 vCPUs, summing to 47 s.", "Its runs, timed or not, include those on the perfect crystal, and the semilocal search for the defect's structures."]}}